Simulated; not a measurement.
{"formula": "CsCeSiSe4", "space_group": "P2_12_12_1", "property": "orbital make-up of the electronic states", "method": {"name": "r²SCAN+rVV10, with Löwdin's projections of the states", "program": "our DFT code", "known_error": "In our tests on 61 crystals, our DFT code and VASP agreed within 0.05 eV on a centre and 1 point on a share nine times in ten, but another choice of orbitals often changes a share by 10 to 60% of itself, and typically moves a centre by 0.1 eV, or by 0.3 for an early metal's d and 0.7 for a metal's p."}, "notes": ["Our DFT code projects the states on free atoms' orbitals, made orthogonal by Löwdin's method, and our own script averages over energy, so counts and shares are approximate.", "A shell's centre is the mean energy of the middle 80% of its filled states, over all its element's atoms, and its marks are the means around their 10% and 90% points. Its count includes its share of the bonds, so a formally empty shell has one too.", "Energies are from the valence-band top, and states are counted down to −12 eV, or −17 for Cs 5p, Ce 5d, Si 3p and Se 4p. A shell may have gaps between its marks, so its centre is a mean and needn't be a level. Weight in a distant band can pull a mark far out, and the centre too.", "The shares of the highest filled and the lowest empty state are means over any states that are degenerate with them. Those within 0.3 eV can differ, since a flatter band nearby can outweigh that state.", "The rest of the states lies in shells that aren't named, such as most elements' outer s, or in no orbital, as between the atoms. Most metals' empty p shells aren't projected on, so their neighbours' counts and shares take in part of that weight.", "The empty d shell of Cs isn't projected on, so the other atoms' shares take in part of that weight.", "The d shell of Ce is wide enough to take in part of the neighbours' states, so its weight in the filled states can be too high.", "These states are calculated without spin–orbit coupling, which would split Ce 4f, Cs 5p and Se 4p.", "The remaining notes are on the crystal's structure and ground state.", "r²SCAN leaves the 4f electron of trivalent Ce at the Fermi level, which can make an insulator a metal. A partly filled 4f shell has several states in r²SCAN, and a calculation can end in one that is up to 0.1 eV per atom above the lowest.", "r²SCAN+rVV10 can choose the wrong magnetic order, or give one to a crystal that really has none."], "caution": "The crystal's structure or ground state is in some doubt; see the notes after the results.", "values": {"filled_shells": {"Cs 5p": {"electrons_per_atom": 6.0, "centre_eV": -8.84, "lower_mark_eV": -8.9, "upper_mark_eV": -8.6}, "Ce 5d": {"electrons_per_atom": 1.7, "centre_eV": null, "lower_mark_eV": null, "upper_mark_eV": -1.8}, "Ce 4f": {"electrons_per_atom": 1.2, "centre_eV": -0.25, "lower_mark_eV": -1.9, "upper_mark_eV": 0.0}, "Si 3p": {"electrons_per_atom": 2.3, "centre_eV": null, "lower_mark_eV": null, "upper_mark_eV": -3.8}, "Se 4p": {"electrons_per_atom": 4.6, "centre_eV": -2.79, "lower_mark_eV": -5.3, "upper_mark_eV": -1.5}}, "shares_within_0.3_eV_of_the_valence_band_top_percent": {"Ce 4f": 97, "Se 4p": 2}, "shares_within_0.3_eV_of_the_conduction_band_bottom_percent": {"Ce 4f": 95, "Se 4p": 3, "Ce 5d": 1, "the rest": 1}, "shares_of_the_highest_filled_state_percent": {"Ce 4f": 95, "Se 4p": 4, "Ce 5d": 1}, "shares_of_the_lowest_empty_state_percent": {"Ce 4f": 95, "Ce 5d": 2, "Se 4p": 1, "the rest": 2}, "other_spins_edge_below_the_valence_band_top_eV": 1.08, "other_spins_edge_above_the_conduction_band_bottom_eV": 0.69, "top_and_bottom_have_opposite_spins": false}, "structure": {"cell": {"a": 6.703, "b": 7.066, "c": 18.278}, "sites": [["Cs", "4a", -0.0024, 0.0081, 0.0329], ["Ce", "4a", 0.2084, 0.5198, 0.7256], ["Si", "4a", 0.214, 0.0169, 0.3383], ["Se", "4a", 0.0519, 0.5135, 0.087], ["Se", "4a", 0.067, 0.7438, 0.8604], ["Se", "4a", 0.1037, 0.2525, 0.8533], ["Se", "4a", 0.1228, 0.0594, 0.2196]], "relaxed_in": "r²SCAN+rVV10", "starting_structure": "a calculated one from the Materials Project"}, "ground_state": {"method": "r²SCAN+rVV10", "program": "our DFT code", "energy_above_hull_meV_per_atom": 0, "magnetic_order": "ferromagnetic", "kind_of_order_is_decided_in_this_method": false}, "notes_on_the_results": {"notes": ["Part of Ce 5d lies far down, among the s bands, which pull its lower mark down to −12.0 eV, and can pull its centre too, which comes out at −3.78 eV, so neither is given as a value.", "Part of Si 3p lies far down, among the s bands, which pull its lower mark down to −13.2 eV, and can pull its centre too, which comes out at −6.69 eV, so neither is given as a value.", "The highest energy at which Cs 5p holds most of the states is −8.69 eV, and the next band begins 0.90 eV above that.", "The remaining notes are on the crystal's structure and ground state.", "The magnetic order is undecided, since the lowest states are too close to rank with confidence.", "Beside the open 4f shell of trivalent Ce, the gap in r²SCAN+rVV10 usually opens at the 4f levels, and one of this size was typically a third of HSE06's in our tests."]}, "run_times": {"this_property": ["Our DFT code, r²SCAN+rVV10 single point with density of states, with its SCF unconverged (28 atoms, 60 k-points, 216-point k-mesh for the density of states, spin-polarised): 9.9 min on 16 vCPUs (AMD EPYC).", "Our DFT code, r²SCAN+rVV10 single point with density of states (28 atoms, 60 k-points, 216-point k-mesh for the density of states, spin-polarised): 15 min on 32 vCPUs (AMD EPYC).", "Together these used 10 vCPU-hours."]}}